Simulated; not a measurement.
{"formula": "Sr4BiSbN", "space_group": "Cmcm", "property": "orbital make-up of the electronic states", "method": {"name": "r²SCAN+rVV10, with Löwdin's projections of the states", "program": "our DFT code", "known_error": "In our tests on 61 crystals, our DFT code and VASP agreed within 0.05 eV on a centre and 1 point on a share nine times in ten, but another choice of orbitals often changes a share by 10 to 60% of itself, and typically moves a centre by 0.1 eV, or by 0.3 for an early metal's d and 0.7 for a metal's p."}, "notes": ["Our DFT code projects the states on free atoms' orbitals, made orthogonal by Löwdin's method, and our own script averages over energy, so counts and shares are approximate.", "A shell's centre is the mean energy of the middle 80% of its filled states, over all its element's atoms, and its marks are the means around their 10% and 90% points. Its count includes its share of the bonds, so a formally empty shell has one too.", "What a shell has below the lowest energy that is counted, as in the 2s bands of N, O and F, is left out, so its count can be short.", "Energies are from the Fermi level, and states are counted down to −12 eV, or −17 for Bi 6s and Sb 5s. A shell may have gaps between its marks, so its centre is a mean and needn't be a level. Weight in a distant band can pull a mark far out, and the centre too.", "Densities of states are of both spins, and are converged to about 5%, except beside narrow peaks and in dips. Those at the Fermi level are averaged over about 0.1 eV, so beside a steep edge they take in its tail.", "The rest of the states lies in shells that aren't named, such as most elements' outer s, or in no orbital, as between the atoms. Most metals' empty p shells aren't projected on, so their neighbours' counts and shares take in part of that weight.", "The empty d shell of Sr is projected on for the shares, and not for the counts.", "The d shell of Sr is wide enough to take in part of the neighbours' states, so its weight at the Fermi level can be too high.", "These states are calculated without spin–orbit coupling, which would split Bi 6p and Sb 5p."], "caution": "The crystal's structure or ground state is in some doubt; see the notes after the results.", "values": {"filled_shells": {"Bi 6s": {"electrons_per_atom": 1.8, "centre_eV": -9.47, "lower_mark_eV": -9.6, "upper_mark_eV": -9.4}, "Bi 6p": {"electrons_per_atom": 4.8, "centre_eV": -0.8, "lower_mark_eV": -1.8, "upper_mark_eV": -0.2}, "Sb 5s": {"electrons_per_atom": 1.8, "centre_eV": -7.79, "lower_mark_eV": -7.9, "upper_mark_eV": -7.6}, "Sb 5p": {"electrons_per_atom": 4.8, "centre_eV": -0.83, "lower_mark_eV": -1.8, "upper_mark_eV": -0.3}, "N 2p": {"electrons_per_atom": 4.7, "centre_eV": -1.0, "lower_mark_eV": -1.9, "upper_mark_eV": -0.3}}, "states_at_the_fermi_level_per_eV_per_atom": 0.52, "mean_states_per_eV_per_atom_in_ranges_from_the_fermi_level": {"−1.5 to 0 eV": 1.2, "−0.3 to 0 eV": 0.92, "0 to 0.3 eV": 0.34, "0 to 1.5 eV": 0.096}, "shares_at_the_fermi_level_percent": {"N 2p": 31, "Bi 6p": 25, "Sb 5p": 21, "Sr 4d": 19, "the rest": 4}, "states_at_the_fermi_level_per_eV_per_atom_of_its_element": {"Sr 4d": 0.18, "Bi 6s": 0.004, "Bi 6p": 0.92, "Sb 5s": 0.004, "Sb 5p": 0.75, "N 2p": 1.13}}, "structure": {"cell": {"a": 7.183, "b": 17.055, "c": 7.18}, "sites": [["Sr", "4c", 0, 0.0864, 0.25], ["Sr", "4c", 0, 0.4106, 0.25], ["Sr", "8d", 0.25, 0.25, 0], ["Bi", "4c", 0, 0.6096, 0.25], ["Sb", "4c", 0, 0.8879, 0.25], ["N", "4c", 0, 0.2505, 0.25]], "relaxed_in": "r²SCAN+rVV10", "starting_structure": "a calculated one from the Alexandria database"}, "ground_state": {"method": "r²SCAN+rVV10", "program": "our DFT code", "energy_above_hull_meV_per_atom": 61, "magnetic_order": "ferromagnetic", "kind_of_order_is_decided_in_this_method": false}, "notes_on_the_results": {"notes": ["Within 1.5 eV of the Fermi level the density of states, per eV and atom and averaged over about 0.1 eV, is highest (2.19) at −0.65 eV. It stays above half of that from −0.97 to −0.23 eV. Within 1.5 eV of the Fermi level it is lowest (0.000) at +1.25 eV.", "The remaining notes are on the crystal's structure and ground state.", "The magnetic order is undecided, since the lowest states are too close to rank with confidence. DFT often gives a metal weak moments that the real one lacks, so this one's may not be real.", "The moments vanish in a run with spin–orbit coupling, so the magnetic order that is given may exist only without it."]}, "run_times": {"this_property": ["Our DFT code, r²SCAN+rVV10 single point with density of states, 2 runs (14 atoms, 180 k-points, 900-point k-mesh for the density of states, spin-polarised): 66 to 93 s each on 16 vCPUs (AMD EPYC).", "Of these, the runs added for the analysis of the shells (methods run: r²SCAN+rVV10) used 18 vCPU-minutes.", "Of these, the runs added for the analysis of the Fermi level (methods run: r²SCAN+rVV10) used 25 vCPU-minutes.", "A calculation may also rest on runs that weren't added for it."]}}